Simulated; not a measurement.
{"series": "On amorphous HfF₄, a compound of Si hands one Cl to one Hf atom, and leaves with one of the surface's halogen atoms", "what_changes": "the ligands that stay", "about": "These values are gathered from the members' own records, and the series may have further members that aren't given here. A pair of members is compared in the methods that have both. The methods disagree on it if two put it in opposite orders, each by more than any stated margin, and it's otherwise too close to tell if one is within that margin. Signs are counted likewise. A percentage is null where the mean size is within the margin. Agreement between methods doesn't show that they're right.", "quantities": [{"quantity": "the barrier from the lowest earlier minimum on the surface to the saddle, in eV", "methods_and_checks": ["A model of a step in thermal atomic layer etching. Materials and reagents are varied systematically, so this pair needn't be a known or workable etch. A star marks what is bound to the surface. Each gas is the one written molecule, though some would condense or form dimers, as those of Al and Ga do strongly. Plane-wave PAW DFT on slabs in the DFT code, with no zero-point terms. A learned potential proposed the structures, r²SCAN+rVV10 converged them, and any other method is a single point on those. This sort missed our check against the temperatures at which chlorosilanes begin to exchange Cl for F on fluoride powders, which tests only an order. Over 14 cases, the path's highest point over the free reagent in r²SCAN+rVV10 put 16 of 22 like pairs (73%) in the measured order, where the mark was 75% and chance gives 50%. No other reagent or sort of surface was tested. Si(CH₃)₄, which doesn't react, lay above SiCl₄ on 5 of the 5 fluorides that have both values, where the mark was 5 of 6. No single step's measured barrier was found. RPBE has no dispersion term, so can put a state that dispersion binds, as it does a large adsorbed molecule, far too high. The methods' agreement is therefore also counted without it. A search with twice the effort and another seed led DFT to a highest saddle or a product over 0.1 eV lower in 8 of 28 repeated cases (by up to 1.19 eV), and to another sort of outcome in 3. On bare oxides alone, it found a lower one in 4 of 7. "], "members": [{"member": "SiCl(CH₃)₃", "note": "F* + SiCl(CH₃)₃ → Cl* + SiF(CH₃)₃. Si goes to a terminal F of the same Hf atom. Its own record lists a doubt.", "r²SCAN+rVV10": 0.62, "HSE06-D3(BJ)": 0.65, "rev-vdW-DF2": 0.62, "RPBE": 0.77, "ωB97M-V": 0.59}, {"member": "SiCl₂(CH₃)₂", "note": "F* + SiCl₂(CH₃)₂ → Cl* + SiFCl(CH₃)₂. Si goes to a terminal F of the same Hf atom. Its own record lists a doubt.", "r²SCAN+rVV10": 0.64, "HSE06-D3(BJ)": 0.67, "rev-vdW-DF2": 0.65, "RPBE": 0.9, "ωB97M-V": 0.63}, {"member": "SiCl₃(CH₃)", "note": "F* + SiCl₃(CH₃) → Cl* + SiFCl₂(CH₃). Si goes to a terminal F of the same Hf atom. Its own record lists a doubt.", "r²SCAN+rVV10": 0.61, "HSE06-D3(BJ)": 0.61, "rev-vdW-DF2": 0.58, "RPBE": 0.76, "ωB97M-V": 0.62}, {"member": "SiCl₄", "note": "F* + SiCl₄ → Cl* + SiFCl₃. Si goes to a terminal F of the same Hf atom. Its own record lists a doubt.", "r²SCAN+rVV10": 0.61, "HSE06-D3(BJ)": 0.72, "rev-vdW-DF2": 0.71, "RPBE": 1.03, "ωB97M-V": 0.66}, {"member": "SiHCl(CH₃)₂", "note": "F* + SiHCl(CH₃)₂ → Cl* + SiHF(CH₃)₂. Si goes to a terminal F of the same Hf atom. Its own record lists a doubt.", "r²SCAN+rVV10": 0.62, "HSE06-D3(BJ)": 0.61, "rev-vdW-DF2": 0.57, "RPBE": 0.58, "ωB97M-V": 0.64}], "agreement": {"margin": 0.03, "all methods but RPBE": {"on_each_member's_sign": {"agree": 5, "disagree": 0}, "on_each_pair's_order": {"agree": 0, "disagree": 1, "too_close_to_tell": 9}}, "all methods": {"on_each_member's_sign": {"agree": 5, "disagree": 0}, "on_each_pair's_order": {"agree": 0, "disagree": 1, "too_close_to_tell": 9}}, "HSE06-D3(BJ) against r²SCAN+rVV10": {"on_each_member's_sign": {"agree": 5, "disagree": 0}, "on_each_pair's_order": {"agree": 0, "disagree": 0, "too_close_to_tell": 10}, "mean_difference": 0.032, "mean_absolute_difference_as_percent_of_the_mean_size": 5.8, "mean_absolute_difference_in_changes_between_members_as_percent_of_their_mean_size": null}, "rev-vdW-DF2 against r²SCAN+rVV10": {"on_each_member's_sign": {"agree": 5, "disagree": 0}, "on_each_pair's_order": {"agree": 0, "disagree": 0, "too_close_to_tell": 10}, "mean_difference": 0.006, "mean_absolute_difference_as_percent_of_the_mean_size": 6.1, "mean_absolute_difference_in_changes_between_members_as_percent_of_their_mean_size": null}, "ωB97M-V against r²SCAN+rVV10": {"on_each_member's_sign": {"agree": 5, "disagree": 0}, "on_each_pair's_order": {"agree": 0, "disagree": 0, "too_close_to_tell": 10}, "mean_difference": 0.008, "mean_absolute_difference_as_percent_of_the_mean_size": 3.9, "mean_absolute_difference_in_changes_between_members_as_percent_of_their_mean_size": null}, "RPBE against r²SCAN+rVV10": {"on_each_member's_sign": {"agree": 5, "disagree": 0}, "on_each_pair's_order": {"agree": 0, "disagree": 0, "too_close_to_tell": 10}, "mean_difference": 0.188, "mean_absolute_difference_as_percent_of_the_mean_size": 32.9, "mean_absolute_difference_in_changes_between_members_as_percent_of_their_mean_size": null}}}, {"quantity": "the largest rise on the whole way from the reactants to the products, any desorption included, in eV", "methods_and_checks": ["A model of a step in thermal atomic layer etching. Materials and reagents are varied systematically, so this pair needn't be a known or workable etch. A star marks what is bound to the surface. Each gas is the one written molecule, though some would condense or form dimers, as those of Al and Ga do strongly. Plane-wave PAW DFT on slabs in the DFT code, with no zero-point terms. A learned potential proposed the structures, r²SCAN+rVV10 converged them, and any other method is a single point on those. This sort missed our check against the temperatures at which chlorosilanes begin to exchange Cl for F on fluoride powders, which tests only an order. Over 14 cases, the path's highest point over the free reagent in r²SCAN+rVV10 put 16 of 22 like pairs (73%) in the measured order, where the mark was 75% and chance gives 50%. No other reagent or sort of surface was tested. Si(CH₃)₄, which doesn't react, lay above SiCl₄ on 5 of the 5 fluorides that have both values, where the mark was 5 of 6. No single step's measured barrier was found. RPBE has no dispersion term, so can put a state that dispersion binds, as it does a large adsorbed molecule, far too high. The methods' agreement is therefore also counted without it. A search with twice the effort and another seed led DFT to a highest saddle or a product over 0.1 eV lower in 8 of 28 repeated cases (by up to 1.19 eV), and to another sort of outcome in 3. On bare oxides alone, it found a lower one in 4 of 7. "], "members": [{"member": "SiCl(CH₃)₃", "note": "F* + SiCl(CH₃)₃ → Cl* + SiF(CH₃)₃. Si goes to a terminal F of the same Hf atom. Its own record lists a doubt.", "r²SCAN+rVV10": 0.99, "HSE06-D3(BJ)": 0.94, "rev-vdW-DF2": 0.76, "RPBE": 0.84, "ωB97M-V": 1.02}, {"member": "SiCl₂(CH₃)₂", "note": "F* + SiCl₂(CH₃)₂ → Cl* + SiFCl(CH₃)₂. Si goes to a terminal F of the same Hf atom. In r²SCAN+rVV10 it is the leaving molecule's desorption (with any later settling of the surface), after the exchange, from the most strongly bound state that a separate search found, into which no path was calculated. Along the path alone it's 0.75 eV. Its own record lists a doubt.", "r²SCAN+rVV10": 0.96, "HSE06-D3(BJ)": 0.99, "rev-vdW-DF2": 0.85, "RPBE": 0.95, "ωB97M-V": 0.97}, {"member": "SiCl₃(CH₃)", "note": "F* + SiCl₃(CH₃) → Cl* + SiFCl₂(CH₃). Si goes to a terminal F of the same Hf atom. Its own record lists a doubt.", "r²SCAN+rVV10": 0.61, "HSE06-D3(BJ)": 0.61, "rev-vdW-DF2": 0.58, "RPBE": 1.07, "ωB97M-V": 0.62}, {"member": "SiCl₄", "note": "F* + SiCl₄ → Cl* + SiFCl₃. Si goes to a terminal F of the same Hf atom. Its own record lists a doubt.", "r²SCAN+rVV10": 0.61, "HSE06-D3(BJ)": 0.72, "rev-vdW-DF2": 0.71, "RPBE": 1.35, "ωB97M-V": 0.66}, {"member": "SiHCl(CH₃)₂", "note": "F* + SiHCl(CH₃)₂ → Cl* + SiHF(CH₃)₂. Si goes to a terminal F of the same Hf atom. Its own record lists a doubt.", "r²SCAN+rVV10": 0.86, "HSE06-D3(BJ)": 0.79, "rev-vdW-DF2": 0.64, "RPBE": 0.75, "ωB97M-V": 0.9}], "agreement": {"margin": 0.03, "all methods but RPBE": {"on_each_member's_sign": {"agree": 5, "disagree": 0}, "on_each_pair's_order": {"agree": 7, "disagree": 2, "too_close_to_tell": 1}}, "all methods": {"on_each_member's_sign": {"agree": 5, "disagree": 0}, "on_each_pair's_order": {"agree": 2, "disagree": 7, "too_close_to_tell": 1}}, "HSE06-D3(BJ) against r²SCAN+rVV10": {"on_each_member's_sign": {"agree": 5, "disagree": 0}, "on_each_pair's_order": {"agree": 8, "disagree": 0, "too_close_to_tell": 2}, "mean_difference": 0.004, "mean_absolute_difference_as_percent_of_the_mean_size": 6.5, "mean_absolute_difference_in_changes_between_members_as_percent_of_their_mean_size": 39.6}, "rev-vdW-DF2 against r²SCAN+rVV10": {"on_each_member's_sign": {"agree": 5, "disagree": 0}, "on_each_pair's_order": {"agree": 7, "disagree": 1, "too_close_to_tell": 2}, "mean_difference": -0.098, "mean_absolute_difference_as_percent_of_the_mean_size": 17.1, "mean_absolute_difference_in_changes_between_members_as_percent_of_their_mean_size": 76.6}, "ωB97M-V against r²SCAN+rVV10": {"on_each_member's_sign": {"agree": 5, "disagree": 0}, "on_each_pair's_order": {"agree": 8, "disagree": 0, "too_close_to_tell": 2}, "mean_difference": 0.028, "mean_absolute_difference_as_percent_of_the_mean_size": 3.5, "mean_absolute_difference_in_changes_between_members_as_percent_of_their_mean_size": 9.9}, "RPBE against r²SCAN+rVV10": {"on_each_member's_sign": {"agree": 5, "disagree": 0}, "on_each_pair's_order": {"agree": 2, "disagree": 6, "too_close_to_tell": 2}, "mean_difference": 0.186, "mean_absolute_difference_as_percent_of_the_mean_size": 36.5, "mean_absolute_difference_in_changes_between_members_as_percent_of_their_mean_size": 211.7}}}, {"quantity": "the saddle's energy from the gas, in eV", "methods_and_checks": ["A model of a step in thermal atomic layer etching. Materials and reagents are varied systematically, so this pair needn't be a known or workable etch. A star marks what is bound to the surface. Each gas is the one written molecule, though some would condense or form dimers, as those of Al and Ga do strongly. Plane-wave PAW DFT on slabs in the DFT code, with no zero-point terms. A learned potential proposed the structures, r²SCAN+rVV10 converged them, and any other method is a single point on those. This sort missed our check against the temperatures at which chlorosilanes begin to exchange Cl for F on fluoride powders, which tests only an order. Over 14 cases, the path's highest point over the free reagent in r²SCAN+rVV10 put 16 of 22 like pairs (73%) in the measured order, where the mark was 75% and chance gives 50%. No other reagent or sort of surface was tested. Si(CH₃)₄, which doesn't react, lay above SiCl₄ on 5 of the 5 fluorides that have both values, where the mark was 5 of 6. No single step's measured barrier was found. RPBE has no dispersion term, so can put a state that dispersion binds, as it does a large adsorbed molecule, far too high. The methods' agreement is therefore also counted without it. A search with twice the effort and another seed led DFT to a highest saddle or a product over 0.1 eV lower in 8 of 28 repeated cases (by up to 1.19 eV), and to another sort of outcome in 3. On bare oxides alone, it found a lower one in 4 of 7. "], "members": [{"member": "SiCl(CH₃)₃", "note": "F* + SiCl(CH₃)₃ → Cl* + SiF(CH₃)₃. Si goes to a terminal F of the same Hf atom. Its own record lists a doubt.", "r²SCAN+rVV10": -0.23, "HSE06-D3(BJ)": -0.2, "rev-vdW-DF2": -0.09, "RPBE": 0.84, "ωB97M-V": -0.23}, {"member": "SiCl₂(CH₃)₂", "note": "F* + SiCl₂(CH₃)₂ → Cl* + SiFCl(CH₃)₂. Si goes to a terminal F of the same Hf atom. Its own record lists a doubt.", "r²SCAN+rVV10": -0.14, "HSE06-D3(BJ)": -0.13, "rev-vdW-DF2": 0.0, "RPBE": 0.95, "ωB97M-V": -0.13}, {"member": "SiCl₃(CH₃)", "note": "F* + SiCl₃(CH₃) → Cl* + SiFCl₂(CH₃). Si goes to a terminal F of the same Hf atom. Its own record lists a doubt.", "r²SCAN+rVV10": -0.04, "HSE06-D3(BJ)": -0.02, "rev-vdW-DF2": 0.12, "RPBE": 1.07, "ωB97M-V": -0.01}, {"member": "SiCl₄", "note": "F* + SiCl₄ → Cl* + SiFCl₃. Si goes to a terminal F of the same Hf atom. Its own record lists a doubt.", "r²SCAN+rVV10": 0.09, "HSE06-D3(BJ)": 0.15, "rev-vdW-DF2": 0.31, "RPBE": 1.35, "ωB97M-V": 0.13}, {"member": "SiHCl(CH₃)₂", "note": "F* + SiHCl(CH₃)₂ → Cl* + SiHF(CH₃)₂. Si goes to a terminal F of the same Hf atom. Its own record lists a doubt.", "r²SCAN+rVV10": -0.26, "HSE06-D3(BJ)": -0.24, "rev-vdW-DF2": -0.12, "RPBE": 0.75, "ωB97M-V": -0.24}], "agreement": {"margin": 0.03, "all methods but RPBE": {"on_each_member's_sign": {"agree": 3, "disagree": 1, "too_close_to_tell": 1}, "on_each_pair's_order": {"agree": 9, "disagree": 0, "too_close_to_tell": 1}}, "all methods": {"on_each_member's_sign": {"agree": 1, "disagree": 4}, "on_each_pair's_order": {"agree": 9, "disagree": 0, "too_close_to_tell": 1}}, "HSE06-D3(BJ) against r²SCAN+rVV10": {"on_each_member's_sign": {"agree": 4, "disagree": 0, "too_close_to_tell": 1}, "on_each_pair's_order": {"agree": 9, "disagree": 0, "too_close_to_tell": 1}, "mean_difference": 0.028, "mean_absolute_difference_as_percent_of_the_mean_size": 18.4, "mean_absolute_difference_in_changes_between_members_as_percent_of_their_mean_size": 12.4}, "rev-vdW-DF2 against r²SCAN+rVV10": {"on_each_member's_sign": {"agree": 3, "disagree": 1, "too_close_to_tell": 1}, "on_each_pair's_order": {"agree": 9, "disagree": 0, "too_close_to_tell": 1}, "mean_difference": 0.16, "mean_absolute_difference_as_percent_of_the_mean_size": 105.3, "mean_absolute_difference_in_changes_between_members_as_percent_of_their_mean_size": 20.2}, "ωB97M-V against r²SCAN+rVV10": {"on_each_member's_sign": {"agree": 4, "disagree": 0, "too_close_to_tell": 1}, "on_each_pair's_order": {"agree": 9, "disagree": 0, "too_close_to_tell": 1}, "mean_difference": 0.02, "mean_absolute_difference_as_percent_of_the_mean_size": 13.2, "mean_absolute_difference_in_changes_between_members_as_percent_of_their_mean_size": 11.2}, "RPBE against r²SCAN+rVV10": {"on_each_member's_sign": {"agree": 1, "disagree": 4}, "on_each_pair's_order": {"agree": 9, "disagree": 0, "too_close_to_tell": 1}, "mean_difference": 1.11, "mean_absolute_difference_as_percent_of_the_mean_size": 728.9, "mean_absolute_difference_in_changes_between_members_as_percent_of_their_mean_size": 60.7}}}, {"quantity": "the adsorption energy, in eV", "methods_and_checks": ["A model of a step in thermal atomic layer etching. Materials and reagents are varied systematically, so this pair needn't be a known or workable etch. A star marks what is bound to the surface. Each gas is the one written molecule, though some would condense or form dimers, as those of Al and Ga do strongly. Plane-wave PAW DFT on slabs in the DFT code, with no zero-point terms. A learned potential proposed the structures, r²SCAN+rVV10 converged them, and any other method is a single point on those. This sort missed our check against the temperatures at which chlorosilanes begin to exchange Cl for F on fluoride powders, which tests only an order. Over 14 cases, the path's highest point over the free reagent in r²SCAN+rVV10 put 16 of 22 like pairs (73%) in the measured order, where the mark was 75% and chance gives 50%. No other reagent or sort of surface was tested. Si(CH₃)₄, which doesn't react, lay above SiCl₄ on 5 of the 5 fluorides that have both values, where the mark was 5 of 6. No single step's measured barrier was found. RPBE has no dispersion term, so can put a state that dispersion binds, as it does a large adsorbed molecule, far too high. The methods' agreement is therefore also counted without it. A search with twice the effort and another seed led DFT to a highest saddle or a product over 0.1 eV lower in 8 of 28 repeated cases (by up to 1.19 eV), and to another sort of outcome in 3. On bare oxides alone, it found a lower one in 4 of 7. "], "members": [{"member": "SiCl(CH₃)₃", "note": "F* + SiCl(CH₃)₃ → Cl* + SiF(CH₃)₃. Its own record lists a doubt.", "r²SCAN+rVV10": -0.85, "HSE06-D3(BJ)": -0.84, "rev-vdW-DF2": -0.7, "RPBE": 0.07, "ωB97M-V": -0.82}, {"member": "SiCl₂(CH₃)₂", "note": "F* + SiCl₂(CH₃)₂ → Cl* + SiFCl(CH₃)₂. Its own record lists a doubt.", "r²SCAN+rVV10": -0.78, "HSE06-D3(BJ)": -0.8, "rev-vdW-DF2": -0.65, "RPBE": 0.05, "ωB97M-V": -0.76}, {"member": "SiCl₃(CH₃)", "note": "F* + SiCl₃(CH₃) → Cl* + SiFCl₂(CH₃). Its own record lists a doubt.", "r²SCAN+rVV10": -0.65, "HSE06-D3(BJ)": -0.63, "rev-vdW-DF2": -0.47, "RPBE": 0.3, "ωB97M-V": -0.63}, {"member": "SiCl₄", "note": "F* + SiCl₄ → Cl* + SiFCl₃. Its own record lists a doubt.", "r²SCAN+rVV10": -0.52, "HSE06-D3(BJ)": -0.57, "rev-vdW-DF2": -0.4, "RPBE": 0.32, "ωB97M-V": -0.54}, {"member": "SiHCl(CH₃)₂", "note": "F* + SiHCl(CH₃)₂ → Cl* + SiHF(CH₃)₂. Its own record lists a doubt.", "r²SCAN+rVV10": -0.88, "HSE06-D3(BJ)": -0.84, "rev-vdW-DF2": -0.69, "RPBE": 0.17, "ωB97M-V": -0.88}], "agreement": {"margin": 0.03, "all methods but RPBE": {"on_each_member's_sign": {"agree": 5, "disagree": 0}, "on_each_pair's_order": {"agree": 9, "disagree": 0, "too_close_to_tell": 1}}, "all methods": {"on_each_member's_sign": {"agree": 0, "disagree": 5}, "on_each_pair's_order": {"agree": 6, "disagree": 2, "too_close_to_tell": 2}}, "HSE06-D3(BJ) against r²SCAN+rVV10": {"on_each_member's_sign": {"agree": 5, "disagree": 0}, "on_each_pair's_order": {"agree": 9, "disagree": 0, "too_close_to_tell": 1}, "mean_difference": 0.0, "mean_absolute_difference_as_percent_of_the_mean_size": 3.8, "mean_absolute_difference_in_changes_between_members_as_percent_of_their_mean_size": 23.9}, "rev-vdW-DF2 against r²SCAN+rVV10": {"on_each_member's_sign": {"agree": 5, "disagree": 0}, "on_each_pair's_order": {"agree": 9, "disagree": 0, "too_close_to_tell": 1}, "mean_difference": 0.154, "mean_absolute_difference_as_percent_of_the_mean_size": 20.9, "mean_absolute_difference_in_changes_between_members_as_percent_of_their_mean_size": 20.7}, "ωB97M-V against r²SCAN+rVV10": {"on_each_member's_sign": {"agree": 5, "disagree": 0}, "on_each_pair's_order": {"agree": 9, "disagree": 0, "too_close_to_tell": 1}, "mean_difference": 0.01, "mean_absolute_difference_as_percent_of_the_mean_size": 2.4, "mean_absolute_difference_in_changes_between_members_as_percent_of_their_mean_size": 13.0}, "RPBE against r²SCAN+rVV10": {"on_each_member's_sign": {"agree": 0, "disagree": 5}, "on_each_pair's_order": {"agree": 6, "disagree": 1, "too_close_to_tell": 3}, "mean_difference": 0.918, "mean_absolute_difference_as_percent_of_the_mean_size": 124.7, "mean_absolute_difference_in_changes_between_members_as_percent_of_their_mean_size": 59.8}}}, {"quantity": "the reaction energy, in eV", "methods_and_checks": ["A model of a step in thermal atomic layer etching. Materials and reagents are varied systematically, so this pair needn't be a known or workable etch. A star marks what is bound to the surface. Each gas is the one written molecule, though some would condense or form dimers, as those of Al and Ga do strongly. Plane-wave PAW DFT on slabs in the DFT code, with no zero-point terms. A learned potential proposed the structures, r²SCAN+rVV10 converged them, and any other method is a single point on those. This sort missed our check against the temperatures at which chlorosilanes begin to exchange Cl for F on fluoride powders, which tests only an order. Over 14 cases, the path's highest point over the free reagent in r²SCAN+rVV10 put 16 of 22 like pairs (73%) in the measured order, where the mark was 75% and chance gives 50%. No other reagent or sort of surface was tested. Si(CH₃)₄, which doesn't react, lay above SiCl₄ on 5 of the 5 fluorides that have both values, where the mark was 5 of 6. No single step's measured barrier was found. RPBE has no dispersion term, so can put a state that dispersion binds, as it does a large adsorbed molecule, far too high. The methods' agreement is therefore also counted without it. A search with twice the effort and another seed led DFT to a highest saddle or a product over 0.1 eV lower in 8 of 28 repeated cases (by up to 1.19 eV), and to another sort of outcome in 3. On bare oxides alone, it found a lower one in 4 of 7. "], "members": [{"member": "SiCl(CH₃)₃", "note": "F* + SiCl(CH₃)₃ → Cl* + SiF(CH₃)₃. Its own record lists a doubt.", "r²SCAN+rVV10": -0.21, "HSE06-D3(BJ)": -0.2, "rev-vdW-DF2": -0.14, "RPBE": -0.01, "ωB97M-V": -0.21}, {"member": "SiCl₂(CH₃)₂", "note": "F* + SiCl₂(CH₃)₂ → Cl* + SiFCl(CH₃)₂. Its own record lists a doubt.", "r²SCAN+rVV10": -0.29, "HSE06-D3(BJ)": -0.27, "rev-vdW-DF2": -0.21, "RPBE": -0.07, "ωB97M-V": -0.28}, {"member": "SiCl₃(CH₃)", "note": "F* + SiCl₃(CH₃) → Cl* + SiFCl₂(CH₃). Its own record lists a doubt.", "r²SCAN+rVV10": -0.34, "HSE06-D3(BJ)": -0.32, "rev-vdW-DF2": -0.25, "RPBE": -0.12, "ωB97M-V": -0.33}, {"member": "SiCl₄", "note": "F* + SiCl₄ → Cl* + SiFCl₃. Its own record lists a doubt.", "r²SCAN+rVV10": -0.36, "HSE06-D3(BJ)": -0.33, "rev-vdW-DF2": -0.26, "RPBE": -0.13, "ωB97M-V": -0.35}, {"member": "SiHCl(CH₃)₂", "note": "F* + SiHCl(CH₃)₂ → Cl* + SiHF(CH₃)₂. Its own record lists a doubt.", "r²SCAN+rVV10": -0.21, "HSE06-D3(BJ)": -0.2, "rev-vdW-DF2": -0.15, "RPBE": 0.0, "ωB97M-V": -0.21}], "agreement": {"margin": 0.03, "all methods but RPBE": {"on_each_member's_sign": {"agree": 5, "disagree": 0}, "on_each_pair's_order": {"agree": 8, "disagree": 0, "too_close_to_tell": 2}}, "all methods": {"on_each_member's_sign": {"agree": 3, "disagree": 0, "too_close_to_tell": 2}, "on_each_pair's_order": {"agree": 8, "disagree": 0, "too_close_to_tell": 2}}, "HSE06-D3(BJ) against r²SCAN+rVV10": {"on_each_member's_sign": {"agree": 5, "disagree": 0}, "on_each_pair's_order": {"agree": 8, "disagree": 0, "too_close_to_tell": 2}, "mean_difference": 0.018, "mean_absolute_difference_as_percent_of_the_mean_size": 6.4, "mean_absolute_difference_in_changes_between_members_as_percent_of_their_mean_size": 11.6}, "rev-vdW-DF2 against r²SCAN+rVV10": {"on_each_member's_sign": {"agree": 5, "disagree": 0}, "on_each_pair's_order": {"agree": 8, "disagree": 0, "too_close_to_tell": 2}, "mean_difference": 0.08, "mean_absolute_difference_as_percent_of_the_mean_size": 28.4, "mean_absolute_difference_in_changes_between_members_as_percent_of_their_mean_size": 23.3}, "ωB97M-V against r²SCAN+rVV10": {"on_each_member's_sign": {"agree": 5, "disagree": 0}, "on_each_pair's_order": {"agree": 8, "disagree": 0, "too_close_to_tell": 2}, "mean_difference": 0.006, "mean_absolute_difference_as_percent_of_the_mean_size": 2.1, "mean_absolute_difference_in_changes_between_members_as_percent_of_their_mean_size": 7.0}, "RPBE against r²SCAN+rVV10": {"on_each_member's_sign": {"agree": 3, "disagree": 0, "too_close_to_tell": 2}, "on_each_pair's_order": {"agree": 8, "disagree": 0, "too_close_to_tell": 2}, "mean_difference": 0.216, "mean_absolute_difference_as_percent_of_the_mean_size": 76.6, "mean_absolute_difference_in_changes_between_members_as_percent_of_their_mean_size": 16.3}}}]}